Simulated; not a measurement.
{"formula": "HoRhSn", "space_group": "P-62m", "property": "phonon-limited electrical resistivity", "method": {"name": "An attempt at harmonic phonons and their coupling to the electrons by linear response in r²SCAN, without spin–orbit coupling", "program": "our DFT code", "known_error": "In our tests, several metals that have been made had an imaginary phonon in PBEsol, and of the 48 that didn't, three had one in r²SCAN."}, "notes": ["The remaining notes are on the crystal's structure and ground state.", "Ho is calculated as trivalent, with its 4f electrons held in the core, so their moment and levels are left out. Its PAW file is pslibrary's, regenerated with an added f projector that was set by agreement with VASP.", "The ground state's values with spin–orbit coupling are our DFT code's without it, plus the changes that VASP finds in r²SCAN, since our DFT code can't add it with our PAW files that hold 4f electrons in the core."], "caution": "The crystal's structure or ground state is in some doubt; see the notes after the results.", "structure": {"cell": {"a": 7.555, "c": 3.746}, "sites": [["Ho", "3f", 0.4046, 0, 0], ["Rh", "1a", 0, 0, 0], ["Rh", "2d", "1/3", "2/3", 0.5], ["Sn", "3g", 0.7359, 0, 0.5]], "relaxed_in": "r²SCAN", "starting_structure": "a measured one from the Crystallography Open Database"}, "values": {"resistivity_300K_microohm_cm": null}, "ground_state": {"method": "r²SCAN", "program": "our DFT code", "energy_above_hull_meV_per_atom": 0, "magnetic_order_without_4f_moments": "none"}, "notes_on_the_results": {"notes": ["No value is given. In r²SCAN it has an imaginary harmonic phonon, of 2.0i meV at q = (0.5, 0, 0.33) in the reciprocal axes of the cell that is given. The crystal may distort, or be held by its atoms' own motion, or the functional may be wrong. A mode this small can also come from too few k-points. In that phonon, Sn has 42% of the atoms' mean square displacement, Rh 42% and Ho 15%. That displacement is 60% along c and 40% in the plane of a and b. Of the mean square motion between Sn and its nearest neighbours (Rh), 8% is along the bonds and the rest across them. The interpolated phonons have a larger imaginary one, of 2.5i meV, which may be a real instability or the interpolation's fault.", "The remaining notes are on the crystal's structure and ground state.", "Learned potentials relaxed some other structures of this formula and put them higher, and DFT didn't calculate them, so one may still be lower."]}, "run_times": {"this_property": ["Our DFT code, r²SCAN single point, 2 runs (9 atoms): 12 s (54 k-points) and 27 s (637 k-points) on 4 vCPUs (Intel Xeon).", "Our DFT code, r²SCAN relaxation (9 atoms, 250 k-points, 5 steps): 36 s on 4 vCPUs (Intel Xeon).", "Our DFT code, r²SCAN DFPT electron–phonon coupling with its ground state, Boltzmann resistivity and Eliashberg equations, completed despite an imaginary phonon (9 atoms, 324 k-points, 12-point q-mesh, 6,144-point fine k- and q-mesh): 14 min on 60 vCPUs (Intel Xeon).", "Together these used 14 vCPU-hours."]}}